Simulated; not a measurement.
{"formula": "Pd2ZrSn", "space_group": "Fm-3m", "property": "relaxed structure and ground state", "method": {"name": "PBE0", "program": "dft", "in_general": "The crystal is relaxed with density functional theory in a plane-wave PAW code, using PBE0, a hybrid functional with a quarter of exact exchange, with spin. DFT starts from a learned potential's guess (PET-MAD or PET-OMat) where that lies near the starting structure, and from the starting structure too where the guess goes far. A few collinear magnetic orders are tried wherever a moment survives, and the relaxation keeps the starting symmetry unless such an order lowers it. All this is at 0 K, for perfectly ordered crystals, without zero-point energy, spin–orbit coupling, a Hubbard U or long-range dispersion forces. Here r²SCAN relaxes each crystal first and searches its magnetic orders. PBE0 then relaxes it again on a coarser k-mesh, and its energy is corrected to the usual mesh by the change that r²SCAN shows between the two. In HSE06, where we tested it, that leaves an error of about 2 meV per atom in an insulator, and up to 20 in a metal. Where both functionals give a crystal no moments and a gap of over 0.15 eV, and r²SCAN shows that the coarser mesh displaces its structure, that is corrected in the same way."}, "notes": ["PBE0 began from r²SCAN's result, and ran on a coarser k-mesh. Its energy is corrected to the usual mesh by the change that r²SCAN shows between the two, which in a metal leaves it uncertain by 5 to 20 meV per atom."], "structure": {"cell": {"a": 6.581}, "sites": [["Pd", "8c", 0.25, 0.25, 0.25], ["Zr", "4a", 0, 0, 0], ["Sn", "4b", 0.5, 0.5, 0.5]], "relaxed_in": "PBE0", "starting_structure": "a calculated one from the Materials Cloud three-dimensional crystals database, as copied in the data set Massive Atomic Diversity", "before_relaxation": {"space_group": "Fm-3m", "cell": {"a": 6.542}, "sites": [["Pd", "8c", 0.25, 0.25, 0.25], ["Zr", "4a", 0, 0, 0], ["Sn", "4b", 0.5, 0.5, 0.5]]}}, "values": {"volume_Å3_per_atom": 17.81, "density_g_per_cm3": 9.85, "formation_energy_eV_per_atom": -0.926, "band_gap_eV": 0.0, "magnetic_order": "none"}, "notes_on_the_results": {"notes": ["Relaxed Pd₂ZrSn: space group Fm-3m, 4 atoms in the primitive cell, 17.81 Å³ per atom, 9.85 g/cm³", "Neighbours: Pd has 4 Zr at 2.85 Å, 4 Sn at 2.85 Å and 6 Pd at 3.29 Å. Zr has 8 Pd at 2.85 Å and 6 Sn at 3.29 Å. Sn has 8 Pd at 2.85 Å and 6 Zr at 3.29 Å.", "Formation energy: −0.926 eV per atom, from fcc Pd (space group Fm-3m, ferromagnetic in the lowest state that our search found in PBE0, unlike the real metal), hcp Zr (space group P6_3/mmc) and grey Sn (space group Fd-3m).", "Magnetism: no moments. No lower state with moments came from a search in r²SCAN, or from a start with high spins in PBE0.", "r²SCAN had relaxed the crystal to 17.91 Å³ per atom.", "Band gap (PBE0): none, so it is a metal."]}, "run_times": {"this_calculation": ["r²SCAN single point, 10 runs: from 3 s (4 atoms, 7×7×7 k-mesh) to 13 s (8 atoms, 256 k-points, spin-polarised, light settings) on 4 vCPUs (AMD EPYC), summing to 70 s.", "r²SCAN relaxation, 2 runs (4 atoms): 6 s (8×8×8 k-mesh, 5 steps) and 10 s (14×14×14 k-mesh, 3 steps) on 4 vCPUs (AMD EPYC).", "PBE0 single point, 3 runs (4 atoms, 7×7×7 k-mesh): from 32 s to 1.8 min (spin-polarised) on 16 vCPUs, summing to 4.0 min.", "PBE0 relaxation (4 atoms, 7×7×7 k-mesh, 4 steps): 56 s on 16 vCPUs (AMD EPYC).", "Together these used 84 vCPU-minutes."]}}